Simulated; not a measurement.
{"formula": "V2Pd2C", "space_group": "R-3m", "property": "electron–phonon coupling and superconductivity", "method": {"name": "An attempt at harmonic phonons and their coupling to the electrons by linear response in r²SCAN, without spin–orbit coupling, and then at the isotropic Eliashberg equations, with an assumed μ* of 0.13, the conventional value (arXiv:cond-mat/9604124), which we take at the phonons' root mean square energy", "program": "dft", "known_error": "In our tests on 39 superconductors it gave 0.3 to 5.5 times the measured transition temperature, and typically 1.3 times, on 20 its λ was typically 1.5 times the value inferred from experiment, and a few metals that hardly superconduct, or don't, got transitions of up to 12 K."}, "notes": ["The DFT code relaxed the crystal again in r²SCAN, where its volume is the same. Linear response gave its harmonic phonons and their coupling to the electrons, on a mesh that stands for a supercell 12 Å wide. The electrons' smearing of 0.4 eV, with which the phonons were calculated, can hide a weak charge-density wave. For the sums over the Fermi surface, the phonons and their coupling were interpolated onto a much denser mesh.", "In our test, V and two compounds of Ni got three to five times their measured transitions, and other crystals that are rich in V, Cr or Ni may too."], "caution": "Some of these results are doubtful; see the notes after them.", "values": {"electron_phonon_coupling_lambda": null, "superconducting_temperature_K": null}, "structure": {"cell": {"a": 2.855, "c": 26.259}, "sites": [["V", "6c", 0, 0, 0.3763], ["Pd", "6c", 0, 0, 0.1226], ["C", "3a", 0, 0, 0]], "relaxed_in": "r²SCAN", "starting_structure": "a calculated one, made by putting other elements into a structure from the Materials Project or the Crystallography Open Database and relaxing it with the learned potential PET-OMat"}, "ground_state": {"method": "r²SCAN", "program": "dft", "energy_above_hull_meV_per_atom": 33, "magnetic_order": "ferromagnetic", "kind_of_order_is_decided_in_this_method": false}, "notes_on_the_results": {"notes": ["No value is given. The ground state has moments, which a run in PBEsol didn't keep, and this calculation is of the crystal without them.", "The run's numbers follow all the same. They may be far off.", "Coupling: λ = 0.76, with 1.24 states per eV per atom at r²SCAN's Fermi level. The density of states is averaged over much less than 0.1 eV, and a mean over that range differs from it. The phonons that couple have a logarithmic mean of 23.5 meV and a root mean square of 31.8 meV, so λ⟨ω²⟩ = 770 meV². That product goes inversely as the mass of the atoms that move, so it weighs light atoms most, and compares the strength of scattering only between crystals of like masses. The highest phonon is 91.5 meV.", "Phonons under 22.3 meV give half of λ. By wavevector, the 39% of the zone that couples most strongly gives half. The three lowest of the 15 branches give 18%. By the atoms that move, V gives 0.41, Pd gives 0.29 and C gives 0.06.", "Transition: the isotropic Eliashberg equations give 8.4 K with an assumed repulsion of μ* = 0.13 at the phonons' root mean square energy, 11.0 K with 0.10 and 6.2 K with 0.16. McMillan's formula gives 9.1 K, and Allen and Dynes's 9.4 K.", "The anisotropic equations, which let the gap vary over the Fermi surface as it can in a clean crystal, and follow the density of states away from the Fermi level, give 10.3 K. At a quarter of that temperature, the middle 90% of the states at the Fermi level have gaps of 0.83 to 1.99 meV, a spread of 80% of their mean.", "The coupling makes the electrons 1 + λ = 1.76 times as heavy, and with that their heat capacity over the temperature is γ = 25.69 mJ/(mol K²) per formula unit. The bands alone give a plasma energy of E = 4.8 eV and a Fermi speed of v = 0.29 × 10⁶ m/s, in the mean over directions. Without defects, the London penetration depth is then ħc√(1 + λ)/E = 55 nm. Mitrović's fit gives a superconducting gap of Δ = 1.32 meV for the isotropic transition, and so a coherence length of ħv/(πΔ(1 + λ)) = 26.6 nm.", "With an eighth of the points on the mesh for the Fermi surface, λ comes out within 1%, and the transition within 0.1 K. The density of states on the mesh for the Fermi surface is 7% above the converged one, so λ is probably about as much too high. The figure that is given for the states at the Fermi level is the converged one, and not the mesh's. There were 2 runs, in which the phonons' mesh, the k-points and the Fermi surface's mesh stood for supercells of the following widths. At 12, 36 and 96 Å, the Fermi surface wasn't well resolved, and λ was 0.76. The run at 12, 36 and 144 Å gave this result. The phonons' own mesh wasn't refined. The phonons were calculated directly at none of the wavevectors that would double the primitive cell, so an instability there could be missed.", "The Fermi level lies on a narrow peak, where the density of states is 37% above its mean over about 0.2 eV either way. The smeared phonons don't feel that peak, and scattering would wash it out, so λ may be too high. Spin fluctuations are left out, and if they are strong here they would lower the transition, or remove it.", "The remaining notes are on the crystal's structure and ground state.", "The magnetic order is undecided, since the lowest states are too close to rank with confidence. DFT often gives a metal weak moments that the real one lacks, so this one's may not be real."]}, "run_times": {"this_property": ["r²SCAN single point, 2 runs (5 atoms): 4 s (169 k-points) and 8 s (1,568 k-points) on 4 vCPUs (Intel Xeon).", "r²SCAN relaxation (5 atoms, 675 k-points, 6 steps): 17 s on 4 vCPUs (Intel Xeon).", "r²SCAN relaxation (5 atoms, 1,568 k-points, 4 steps): 8 s on 16 vCPUs (Intel Xeon).", "r²SCAN DFPT electron–phonon coupling with its ground state, Boltzmann resistivity and Eliashberg equations, 2 runs (5 atoms, 675 k-points, 25-point q-mesh): 20 min (12,800-point fine k- and q-mesh) and 36 min (43,200-point fine k- and q-mesh) on 60 vCPUs (Intel Xeon).", "Together these used 56 vCPU-hours."]}}